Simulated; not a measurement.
{"formula": "Au8Sn3Bi3", "space_group": "C2/m", "property": "Mössbauer parameters", "of": {"nucleus": "119Sn"}, "method": {"name": "r²SCAN", "program": "dft", "known_error": "In our tests its isomer shifts missed 27 measured ones by 0.12 mm/s on average, and its splittings were typically a quarter off, and too large for tin(II)."}, "notes": ["The parameters are for atoms at rest. Velocities are for the γ ray of 23.87 keV. The splitting has the sign of eQVzz, for the excited level's tabulated quadrupole moment Q of −132 mb (Stone, IAEA, INDC(NDS)-0833, 2021). A site's number counts its element's sites in the structure's order.", "The isomer shift is against CaSnO₃ or SnO₂, from the density at the nucleus by a straight line that is fitted to the measured shifts of 27 sites. How well it ranks similar crystals hasn't been tested.", "Spin–orbit coupling is left out, which can move the gradients at and beside Au, Sn and Bi. In our tests it moved some heavy elements' by next to nothing, and Bi's in Bi₂Se₃ by over half."], "structure": {"cell": {"a": 16.588, "b": 4.853, "c": 9.471, "beta": 118.89}, "sites": [["Au", "4i", 0.1261, 0, 0.8805], ["Au", "4i", 0.1313, 0, 0.3621], ["Au", "4i", 0.4138, 0, 0.2937], ["Au", "4i", 0.4462, 0, 0.8108], ["Sn", "2a", 0, 0, 0], ["Sn", "4i", 0.3214, 0, 0.4697], ["Bi", "2c", 0, 0, 0.5], ["Bi", "4i", 0.3145, 0, 0.9334]], "relaxed_in": "r²SCAN", "starting_structure": "a calculated one from the Alexandria database"}, "values": {"sites": {"Sn1": {"isomer_shift_mm_per_s": 2.35, "quadrupole_splitting_mm_per_s": -0.69, "Vzz_1e21_V_per_m2": 7.78, "asymmetry": 0.68, "Vzz_axis": "at 47° to its shortest bond (to Au)"}, "Sn2": {"isomer_shift_mm_per_s": 2.43, "quadrupole_splitting_mm_per_s": 0.3, "Vzz_1e21_V_per_m2": -3.65, "asymmetry": 0.07, "Vzz_axis": "at 47° to its shortest bond (to Au)"}}, "mean_isomer_shift_mm_per_s": 2.4}, "ground_state": {"method": "r²SCAN", "program": "dft", "energy_above_hull_meV_per_atom": 54, "magnetic_order": "none"}, "notes_on_the_results": {"notes": ["At Sn2, a coarser mesh of k-points changes the quadrupole splitting by 0.02 mm/s.", "By Löwdin's projections, Sn1's valence shell holds 1.72 s and 2.81 p electrons, of which the p orbital along the axis of Vzz holds 0.84 electrons, and the two across it 0.99 each on average; Sn2's valence shell holds 1.73 s and 2.60 p electrons, of which the p orbital along the axis of Vzz holds 0.92 electrons, and the two across it 0.84 each on average. These counts move charge from anions to cations, so they compare only between sites with like neighbours, and to about 0.03 electron. In our tests an imbalance of under 0.2 electron followed the gradient poorly. In a few test crystals an s electron was worth about +3.6 mm/s of shift, and a p electron −0.4."]}, "run_times": {"this_property": ["r²SCAN single point with electric field gradients, 2 runs (14 atoms): 27 s (288 k-points) and 29 s (675 k-points) on 16 vCPUs.", "r²SCAN single point (14 atoms, 288 k-points): 25 s on 16 vCPUs (AMD EPYC).", "Together these used 22 vCPU-minutes."]}}